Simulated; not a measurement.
{"formula": "AuGa2", "space_group": "Fm-3m", "property": "relaxed structure and ground state", "method": {"name": "LDA", "program": "dft", "in_general": "The crystal is relaxed with density functional theory in a plane-wave PAW code, using LDA, the local density approximation, with spin. DFT starts from a learned potential's guess (PET-MAD or PET-OMat) where that lies near the starting structure, and from the starting structure too where the guess goes far. A few collinear magnetic orders are tried wherever a moment survives, and the relaxation keeps the starting symmetry unless such an order lowers it. All this is at 0 K, for perfectly ordered crystals, without zero-point energy, spin–orbit coupling, a Hubbard U or long-range dispersion forces.", "caveats": ["Its PAW files were made for PBE, and in tests two programs' LDA formation energies typically differed by 0.01 eV per atom, and by 0.02 in oxides."]}, "values": {"volume_Å3_per_atom": 18.19, "density_g_per_cm3": 10.24, "formation_energy_eV_per_atom": -0.257, "band_gap_eV": 0.0, "magnetic_order": "none"}, "structure": {"cell": {"a": 6.021}, "sites": [["Au", "4a", 0, 0, 0], ["Ga", "8c", 0.25, 0.25, 0.25]], "relaxed_in": "LDA", "starting_structure": "a measured one from the Crystallography Open Database", "before_relaxation": {"space_group": "Fm-3m", "cell": {"a": 6.063}, "sites": [["Au", "4a", 0, 0, 0], ["Ga", "8c", 0.25, 0.25, 0.25]]}}, "measured": ["Measured at an unlisted temperature: a = 6.063 Å (Wyckoff, Crystal Structures, volume 1, 1963; COD 9009000). The relaxed volume is 2.1% smaller."], "notes_on_the_results": {"notes": ["Relaxed AuGa₂: space group Fm-3m, 3 atoms in the primitive cell, 18.19 Å³ per atom, 10.24 g/cm³", "Neighbours: Au has 8 Ga at 2.61 Å [cube]. Ga has 4 Au at 2.61 Å and 6 Ga at 3.01 Å.", "Formation energy: −0.257 eV per atom, from fcc Au (space group Fm-3m) and α-Ga (space group Cmce).", "Magnetism: no moments. No lower state came from starting with parallel spins.", "Band gap (LDA): none, so it is a metal. The density of states at the Fermi level, averaged over about 0.1 eV, is 0.29 per eV per atom."]}, "run_times": {"this_calculation": ["LDA single point, 4 runs (3 atoms): from 2 s (8×8×8 k-mesh, light settings) to 4 s (8×8×8 k-mesh, spin-polarised, light settings) on 4 vCPUs (AMD EPYC), summing to 12 s.", "LDA relaxation, 2 runs (3 atoms): 3 s (9×9×9 k-mesh, 4 steps) and 10 s (16×16×16 k-mesh, 5 steps) on 4 vCPUs (AMD EPYC).", "LDA single point with band energies (3 atoms, 9×9×9 k-mesh, bands at 145 k-points): 6 s on 4 vCPUs (AMD EPYC).", "Together these used 2.1 vCPU-minutes."]}}